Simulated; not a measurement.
{"series": "Ru adatoms on α-Al₂O₃(0001), with different endings", "what_changes": "the surface's ending", "about": "These values are gathered from the members' own records, and the series may have further members that aren't given here. A pair of members is compared in the methods that have both. The methods disagree on it if two put it in opposite orders, each by more than any stated margin, and it's otherwise too close to tell if one is within that margin. Signs are counted likewise. A percentage is null where the mean size is within the margin. Agreement between methods doesn't show that they're right.", "quantities": [{"quantity": "adsorption energy, in eV", "methods_and_checks": ["Plane-wave PAW in the DFT code. Sites and paths were searched on a learned potential that was corrected to each member's first method, and were converged in every semilocal one, while any hybrid's values are single points. An adsorption energy is from the clean slab and the free atom, and is negative where the atom binds. Against 26 measured adsorption energies of metal atoms, nearly all on metals, r²SCAN+rVV10's median error is 26% (0.53 eV; always guessing the measured median gives 15%), and it binds too strongly in 21. That misses our mark of 10%."], "members": [{"member": "bare α-Al₂O₃(0001)", "note": "Its own record lists a doubt.", "r²SCAN+rVV10": -1.844, "rev-vdW-DF2": -2.04, "PBEsol": -2.204, "HSE06+D3(BJ)": -1.633}, {"member": "hydroxylated α-Al₂O₃(0001), with 15.3 bridging OH per nm²", "note": "Its own record lists a doubt, and the adatom is only metastable on the surface. A rearranged structure has an adsorption energy of -2.36 eV in r²SCAN+rVV10. The search's lowest site has opened a bond of the surface's caps. A separate start, with the atom inside one of the surface's bonds to H, ended with one O–H bond open, 0.17 eV lower in r²SCAN+rVV10. So any barriers are those of a metastable adatom, and the barrier to that reaction wasn't calculated. Any adsorption energy in this series is that of the opened structure.", "r²SCAN+rVV10": -2.075, "rev-vdW-DF2": -1.953, "PBEsol": -2.163}], "agreement": {"margin": 0.02, "all methods": {"on_each_member's_sign": {"agree": 2, "disagree": 0}, "on_each_pair's_order": {"agree": 0, "disagree": 1}}, "rev-vdW-DF2 against r²SCAN+rVV10": {"on_each_member's_sign": {"agree": 2, "disagree": 0}, "on_each_pair's_order": {"agree": 0, "disagree": 1}, "mean_difference": -0.037, "mean_absolute_difference_as_percent_of_the_mean_size": 8.1, "mean_absolute_difference_in_changes_between_members_as_percent_of_their_mean_size": 137.7}, "PBEsol against r²SCAN+rVV10": {"on_each_member's_sign": {"agree": 2, "disagree": 0}, "on_each_pair's_order": {"agree": 0, "disagree": 1}, "mean_difference": -0.224, "mean_absolute_difference_as_percent_of_the_mean_size": 11.4, "mean_absolute_difference_in_changes_between_members_as_percent_of_their_mean_size": 117.7}}}]}